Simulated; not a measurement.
{"material": "amorphous Zr₈₇Sc₁₃ oxynitride with 49% N", "nominal_atomic_percent": {"N": 29.82, "O": 31.03, "Sc": 5.09, "Zr": 34.06}, "how_its_cells_were_made": "The learned potential PET-MAD-S 1.6 cooled 6 melts of about 97 atoms (starting temperature 3900 to 4300 K) at 85 to 270 K/ps, with its pressure corrected to DFT's, to 45% of their starting temperature, and then to 300 K in a few ps. VASP, in r²SCAN+rVV10 without spin, then relaxed each glass's atoms and volume at 0 K. Springs kept the hot anions from pairing. So fast a quench leaves more disorder than a real glass has, and the composition may really crystallise or unmix.", "remarks": ["Some of these results are doubtful; see the notes after them."], "cells": 5, "density": {"method": "The volume that VASP's r²SCAN+rVV10 gave after the learned potential's quench.", "known_error": "It was 4% from the measured density (root mean square) in 45 oxide glasses and dense films.", "g_per_cm3": 5.29}, "thermal_conductivity": {"method": "Calculated by the harmonic theory of Allen and Feldman, in r²SCAN+rVV10 without spin, by our plane-wave PAW DFT code. That relaxed each cell's atoms again at its volume, to 0.003 eV/Å, and found its force constants by perturbation theory, at 500 eV and Γ. They were interpolated to 4×4×4 wavevectors, with the long-ranged forces of the Born charges. A mode's diffusivity sums its couplings to the others by the heat flux, and we gave that sum's delta function a Gaussian's standard deviation of 1.2 meV, which is four spacings of the lower half of the modes. The modes have Bose–Einstein statistics, and the structure is frozen at every temperature. Anharmonicity, the long free paths of sound waves, any electrons' heat and a film's interfaces are left out.", "known_error": "It usually reads low, and it failed its check on films. For about 55 bulk oxide glasses at room temperature, it gave a median 0.8 of the measured value, and 0.65 to 1.1 for eight in ten. About a quarter of those were measured as diffusivities, which we multiplied by our own heat capacities. For 19 oxide and nitride films the median was 0.8 too, but that range was 0.5 to 1.6, and it predicted the changes between one laboratory's films no better than assuming none. In–Zn and In–Ga–Zn oxides read 0.45 to 0.75, and no oxide of Hf or Zr could be checked. Other temperatures are nearly unchecked, and the cold values can be much lower still, as Si₃N₄'s was at 100 K.", "numerical_tests": "In tests on three to fourteen oxide cells each, other k-points, a higher cutoff or HSE06 moved the value at 300 K by under 2%. Twice the atoms moved Al₂O₃'s by 2%, and SiO₂'s by −1 ± 8%. VASP's force constants, with our own sum, agreed within 3% in two cells.", "at_300_k_w_per_m_k": 0.989, "its_standard_error_over_the_cells": 0.009, "by_cell_at_300_k_w_per_m_k": {"1": 1.02, "2": 0.966, "3": 0.982, "4": 0.995, "5": 0.985}, "thermal_diffusivity_at_300_k_mm2_per_s": 0.421, "by_temperature_w_per_m_k": {"100 K": 0.493, "150 K": 0.69, "200 K": 0.828, "250 K": 0.923, "300 K": 0.989, "400 K": 1.07, "500 K": 1.12, "600 K": 1.14}}, "minimum_thermal_conductivity": {"method": "Cahill and Pohl's formula, for comparison, with the speeds of sound from Voigt's averages of VASP's r²SCAN+rVV10 elastic constants. For those a learned potential proposed how the ions follow a strain.", "known_error": "For about 75 oxides and nitrides, the value at 300 K was a median 1.0 times the measured one, and 0.7 to 1.6 for eight in ten. Such cells' Young's moduli average about a fifth under the measured ones, so the speeds are probably a tenth low.", "longitudinal_and_transverse_speeds_km_per_s": [6.05, 3.14], "at_300_k_w_per_m_k": 1.0, "at_high_temperature_w_per_m_k": 1.2}, "thermodynamics": {"method": "Our harmonic sums over the same r²SCAN+rVV10 modes of our DFT code, at constant volume.", "known_error": "They weren't checked against measurements. They leave out anharmonicity, expansion, the glass transition and the configurational entropy.", "heat_capacity_j_per_g_k": {"100 K": 0.172, "150 K": 0.271, "200 K": 0.347, "250 K": 0.404, "300 K": 0.444, "400 K": 0.496, "500 K": 0.525, "600 K": 0.542}, "vibrational_entropy_at_300_k_j_per_k_and_mole_of_atoms": 18.9, "zero_point_energy_mev_per_atom": 68.4}, "vibrations": {"method": "Our sums over the same harmonic r²SCAN+rVV10 modes and Allen–Feldman diffusivities of our DFT code, with the cells pooled. A participation ratio is 1 where all atoms share a mode's energy equally.", "known_error": "They weren't checked against measurements. In four cells of various glasses, VASP's wavenumbers agreed within about 5 cm⁻¹ (root mean square). So small a cell describes the lowest band poorly, and overstates a localised mode's participation ratio.", "columns": ["per cent of the modes", "their mean diffusivity in mm²/s", "per cent of the conductivity at 300 K", "their mean participation ratio at Γ", "per cent of the infrared intensity at Γ, by the Born charges of every cell"], "by_wavenumber_per_cm": {"0 to 50": [1.1, 1.397, 4.7, 0.24, 0.1], "50 to 100": [5.2, 0.72, 11.6, 0.28, 0.7], "100 to 150": [9.0, 0.564, 15.5, 0.31, 1.6], "150 to 200": [9.8, 0.496, 14.3, 0.34, 2.8], "200 to 250": [9.0, 0.459, 11.7, 0.39, 5.5], "250 to 300": [8.5, 0.383, 8.8, 0.42, 9.3], "300 to 350": [8.4, 0.343, 7.4, 0.43, 11.3], "350 to 400": [7.5, 0.309, 5.6, 0.38, 13.9], "400 to 450": [7.5, 0.304, 5.1, 0.35, 15.4], "450 to 500": [7.6, 0.294, 4.6, 0.33, 14.6], "500 to 550": [6.9, 0.277, 3.6, 0.31, 10.1], "550 to 600": [5.4, 0.261, 2.4, 0.28, 5.8], "600 to 650": [3.1, 0.239, 1.2, 0.27, 2.6], "650 to 700": [3.5, 0.279, 1.4, 0.29, 1.7], "700 to 750": [3.5, 0.278, 1.2, 0.21, 1.9], "750 to 800": [2.6, 0.192, 0.6, 0.14, 1.5], "800 to 850": [1.3, 0.121, 0.2, 0.08, 0.9], "850 to 900": [0.2, 0.063, 0.0, 0.02, 0.2]}}, "dielectric_response": {"method": "Perturbation theory in r²SCAN+rVV10 by our DFT code, on a shifted 2×2×2 mesh, with the ions' part from the harmonic modes at Γ. One soft mode can dominate that part in a cell, so these are medians over every cell.", "known_error": "These weren't themselves checked against measurements. In 356 oxide cells both constants were a median 2% above those of a method in VASP, whose static constant erred by about 25% against measured oxides. That one was 1.6 to 1.8 times too high for five of nine films with much La or Zr, and only 0.4 to 0.6 of the four highest measured constants, those of Nb₂O₅, SrTa₂O₆, LaLuO₃ and a bismuth borate.", "electronic_dielectric_constant": 6.38, "static_dielectric_constant": 27.5, "mean_born_charges_e": {"N": -3.46, "O": -2.79, "Sc": 3.76, "Zr": 5.02}}, "notes_on_the_results": {"remarks": ["3 of the 6 melts showed Bragg peaks at first, and ended amorphous only when cooled again, faster.", "1 of the 6 melts ended with crystallites or stacked layers, and is left out."]}, "run_times": ["r²SCAN+rVV10 relaxation, perturbation theory with a field and Allen–Feldman sums in our DFT code, 5 runs (97 atoms): 447 to 664 s each on 16 vCPUs (AMD EPYC)."]}